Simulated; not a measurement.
{"material": "amorphous SiO₂/largely crystalline HfO₂ with an oxide layer of 50% La and 50% Zr", "family": "dipole layers between amorphous silica and largely crystalline hafnia", "design": {"dopant": "Zr", "codopant": "La", "share": 50}, "added_cations_1e14_per_cm2": {"La": 3.63, "Zr": 3.63}, "method": "Learned potentials made this structure. NEP89 quenched the two films, and PET-MAD relaxed them, and then, with every mass set to 25 u, melted the middle of the stack at 5000 K, held it at 3200 K for 4.5 ps, cooled it to 1400 K in 9 ps and then to 100 K, and relaxed it. r²SCAN at 500 eV (PAW, Γ point, dipole correction) then relaxed it for up to 12 steps, towards 0.12 eV/Å. Atoms tagged 0 stayed where the potentials put them, and those tagged 2 moved as one body. The undoped stacks' and crystalline oxides' values were calculated beforehand in the DFT code, with the same PAW files. A threshold shift is the vacuum step of a blank, which is the same stack with a layer of HfO₂, less this stack's.", "check_against_measurements": "This method missed its check: for six elements, differences between mean shifts were 0.32 V off, where 0.25 was allowed and predicting no change gives 0.44. That supports a large change's direction, and not its size. The other quantities are unchecked. No measured shift was compared for Zr.", "limits": "There is no silicon channel, gate metal or fixed charge, and the layer was put at the interface by hand. The potentials have no explicit long-range electrostatics. PET-MAD's energies favour large dipoles more than r²SCAN's do, so it probably exaggerates differences between layers. The slab's free faces can set its gap. The melt's height is fixed by an assumed volume for each oxide, which the added thickness mostly repeats.", "note": "This is one small glass. Its step scatters from glass to glass by 0.6 to 1.2 V, depending on the layer, so only the mean of many is a prediction. A state's shares are as the DFT code divides it among the atoms, and another division would give other shares.", "zero_of_the_shifts": "The blank only adds HfO₂ to HfO₂, which should shift nothing, yet its vacuum step lies 0.26 ± 0.05 V from that of the stack with no layer, for an unknown cause. So the zero of these shifts is unsure by about that much, and those from the blank were mostly more negative than the measured ones.", "threshold_shift_of_all_cells_V": {"mean": -0.437, "standard_error": 0.067, "cells": 128, "mean_from_the_stack_with_no_layer": -0.173}, "r2SCAN": {"vacuum_step_hafnia_less_silica_eV": -0.584, "slab_gap_eV": 3.906, "highest_filled_state_shares": {"O": 0.95, "Si": 0.0, "Hf": 0.04, "La": 0.01, "Zr": 0.0}, "lowest_empty_state_shares": {"O": 0.28, "Si": 0.02, "Hf": 0.02, "La": 0.01, "Zr": 0.67}, "threshold_shift_V": -0.844, "largest_force_left_eV_per_angstrom": 0.068, "dopants": {"La": {"effective_coordination_number": 6.12, "oxygen_bond_angstrom": 2.466, "share_of_its_oxygens_on_Si": 0.21, "share_of_its_oxygens_on_Hf": 0.75}, "Zr": {"effective_coordination_number": 5.28, "oxygen_bond_angstrom": 2.08, "share_of_its_oxygens_on_Si": 0.33, "share_of_its_oxygens_on_Hf": 0.56}}, "Si_O_Si_bridges": 43, "oxygens_on_one_Si": 10, "O_O_bonds": 0}, "structure_from_the_learned_potentials": {"cell_angstrom": [10.5, 10.5, 29.0], "elements": "O Si Si Si O O O Si O O O Si Si O Si O Si Si Si O Si O O Si O O O Si Si O O O O O Si O O Si O O Si O O O O Si O O Si O O O O Si O Si O O O Si Si O O Si O O O O O O O O O O O O O O O Hf O O O Hf O O O Hf O O Hf O Hf O O O O Hf O O O Hf O O Hf O O Hf Hf Hf O O O Hf O Hf O O O O O Hf Hf Hf Hf O O O Hf Hf O O Hf O O O Hf Hf Hf O Hf O O O O La O La Zr O O La O O Zr Zr O O La Zr O O O O O O", "tags": "0011110000011011100100011010011000111010011111001101010011111000110111101221211111121212122121112112222112212112212122121212211112221222112122211111111111111111111111", "positions_angstrom": [[3.377, 3.662, 5.685], [4.443, 4.417, 6.669], [6.856, 6.174, 8.846], [4.315, 4.737, 9.598], [9.819, 5.472, 14.138], [2.134, 5.753, 12.448], [4.053, 10.207, 8.134], [3.452, 9.07, 7.131], [10.32, 10.194, 5.499], [0.429, 7.787, 6.782], [9.6, 4.135, 6.996], [4.362, 7.223, 10.95], [4.877, 10.043, 9.609], [0.727, 4.237, 5.041], [2.689, 4.283, 12.019], [4.214, 0.574, 10.684], [10.182, 7.996, 10.889], [1.226, 7.245, 8.13], [0.24, 4.218, 8.115], [3.607, 6.183, 9.901], [5.361, 7.169, 6.613], [0.87, 9.965, 7.954], [9.397, 2.346, 5.008], [2.038, 7.41, 12.644], [0.824, 1.332, 9.745], [4.699, 8.564, 6.227], [7.664, 1.016, 11.486], [9.644, 3.925, 5.41], [10.428, 0.563, 8.629], [7.656, 5.796, 12.828], [8.986, 0.251, 9.228], [4.219, 6.012, 6.546], [7.773, 5.666, 7.641], [6.551, 6.678, 5.621], [0.175, 1.62, 13.336], [5.912, 4.968, 9.439], [10.144, 3.646, 9.516], [0.819, 9.331, 6.453], [3.952, 3.944, 10.966], [2.749, 7.837, 7.969], [1.814, 3.294, 5.888], [7.644, 6.325, 10.249], [6.388, 9.197, 14.631], [1.959, 1.055, 15.894], [8.168, 2.618, 13.545], [9.095, 6.468, 13.074], [6.019, 4.172, 6.276], [0.948, 5.666, 8.227], [7.965, 10.341, 10.391], [6.527, 10.155, 9.62], [9.992, 1.498, 7.375], [1.003, 8.369, 11.789], [1.41, 1.772, 5.478], [0.366, 2.646, 10.585], [2.364, 9.515, 6.003], [7.235, 5.285, 6.131], [3.819, 0.077, 13.93], [1.724, 1.109, 12.973], [0.314, 7.799, 9.41], [7.136, 2.341, 12.369], [6.868, 5.422, 11.461], [4.112, 3.984, 8.194], [5.928, 7.349, 8.141], [10.37, 1.303, 5.794], [5.475, 6.274, 11.659], [10.078, 2.103, 11.884], [1.483, 3.366, 7.486], [9.808, 6.584, 11.62], [4.749, 8.516, 10.116], [6.863, 3.756, 11.525], [1.56, 3.527, 11.169], [8.346, 4.826, 5.015], [4.722, 5.609, 16.048], [3.404, 5.325, 22.175], [10.403, 0.074, 22.172], [1.665, 5.282, 16.591], [6.903, 7.852, 21.984], [7.102, 6.718, 18.03], [0.197, 2.79, 14.462], [3.612, 7.987, 19.935], [1.746, 6.885, 20.254], [0.39, 9.388, 18.794], [3.296, 1.51, 18.225], [10.404, 3.851, 23.56], [8.55, 9.001, 19.851], [8.652, 2.557, 23.932], [5.245, 9.29, 20.24], [1.653, 1.187, 22.454], [1.446, 3.93, 19.594], [5.152, 7.809, 23.94], [3.404, 3.849, 23.557], [8.577, 6.522, 20.296], [5.155, 1.186, 22.454], [8.686, 1.367, 20.288], [3.481, 7.041, 18.166], [8.995, 8.838, 16.319], [3.402, 2.598, 21.971], [10.466, 2.496, 19.814], [5.092, 1.775, 20.261], [1.657, 4.997, 23.991], [3.403, 0.071, 22.168], [8.653, 6.443, 22.471], [1.653, 2.557, 23.925], [1.456, 9.174, 16.33], [2.17, 5.552, 18.462], [8.654, 10.254, 23.988], [10.404, 5.327, 22.179], [6.842, 7.909, 19.771], [10.402, 9.106, 23.567], [1.712, 0.112, 17.808], [5.18, 6.709, 20.363], [5.153, 2.556, 23.926], [10.396, 2.602, 21.973], [8.516, 5.351, 18.457], [5.154, 4.996, 23.99], [10.26, 7.874, 19.86], [10.394, 7.853, 21.985], [8.651, 7.81, 23.946], [7.586, 0.761, 15.654], [6.902, 2.6, 21.972], [3.715, 4.172, 18.396], [8.653, 1.19, 22.457], [7.082, 2.622, 19.823], [5.156, 6.438, 22.468], [6.905, 3.849, 23.559], [0.135, 1.492, 18.086], [6.716, 1.363, 18.34], [8.897, 3.797, 19.697], [1.864, 10.081, 14.581], [3.404, 9.105, 23.563], [6.905, 5.325, 22.176], [1.655, 10.252, 23.985], [8.905, 3.875, 14.996], [5.152, 10.252, 23.986], [1.651, 7.81, 23.938], [8.655, 4.998, 23.992], [5.557, 4.074, 16.815], [3.21, 2.712, 19.771], [6.904, 9.104, 23.566], [1.67, 1.421, 20.362], [1.654, 6.439, 22.468], [6.904, 0.072, 22.172], [3.401, 7.85, 21.983], [6.684, 4.135, 18.555], [7.076, 4.147, 15.613], [2.439, 3.28, 15.665], [5.712, 1.778, 13.025], [5.408, 7.722, 16.483], [8.353, 9.606, 14.683], [9.389, 4.615, 16.8], [10.223, 0.174, 14.013], [0.196, 7.1, 15.972], [6.456, 9.16, 18.129], [10.388, 6.517, 18.347], [3.775, 1.407, 12.446], [5.6, 0.651, 15.222], [3.498, 7.85, 12.145], [3.152, 3.368, 13.266], [8.629, 10.46, 18.037], [5.02, 0.125, 18.68], [4.734, 2.479, 15.872], [9.132, 7.881, 13.819], [1.815, 7.914, 14.154], [4.675, 10.16, 16.631], [8.865, 9.041, 11.004], [3.122, 9.629, 18.91]]}, "structure_after_r2SCAN": {"cell_angstrom": [10.5, 10.5, 29.0], "elements": "O Si Si Si O O O Si O O O Si Si O Si O Si Si Si O Si O O Si O O O Si Si O O O O O Si O O Si O O Si O O O O Si O O Si O O O O Si O Si O O O Si Si O O Si O O O O O O O O O O O O O O O Hf O O O Hf O O O Hf O O Hf O Hf O O O O Hf O O O Hf O O Hf O O Hf Hf Hf O O O Hf O Hf O O O O O Hf Hf Hf Hf O O O Hf Hf O O Hf O O O Hf Hf Hf O Hf O O O O La O La Zr O O La O O Zr Zr O O La Zr O O O O O O", "tags": "0011110000011011100100011010011000111010011111001101010011111000110111101221211111121212122121112112222112212112212122121212211112221222112122211111111111111111111111", "positions_angstrom": [[3.377, 3.662, 5.685], [4.443, 4.417, 6.669], [6.86, 6.178, 8.842], [4.335, 4.75, 9.587], [9.878, 5.488, 14.088], [2.15, 5.761, 12.399], [4.053, 10.207, 8.134], [3.452, 9.07, 7.131], [10.32, 10.194, 5.499], [0.429, 7.787, 6.782], [9.6, 4.135, 6.996], [4.383, 7.237, 10.932], [4.899, 10.056, 9.597], [0.727, 4.237, 5.041], [2.72, 4.288, 12.003], [4.273, 0.61, 10.661], [10.186, 8.0, 10.868], [1.226, 7.245, 8.13], [0.24, 4.218, 8.115], [3.631, 6.2, 9.88], [5.361, 7.169, 6.613], [0.87, 9.965, 7.954], [9.397, 2.346, 5.008], [2.056, 7.415, 12.596], [0.852, 1.34, 9.71], [4.699, 8.564, 6.227], [7.69, 1.047, 11.458], [9.644, 3.925, 5.41], [10.428, 0.563, 8.629], [7.666, 5.853, 12.834], [8.993, 0.256, 9.224], [4.219, 6.012, 6.546], [7.773, 5.666, 7.641], [6.551, 6.678, 5.621], [0.302, 1.615, 13.299], [5.923, 4.969, 9.401], [10.157, 3.64, 9.515], [0.819, 9.331, 6.453], [3.986, 3.956, 10.955], [2.749, 7.837, 7.969], [1.814, 3.294, 5.888], [7.651, 6.344, 10.238], [6.523, 9.279, 14.552], [2.038, 1.065, 15.854], [8.254, 2.679, 13.488], [9.128, 6.489, 13.053], [6.019, 4.172, 6.276], [0.948, 5.666, 8.227], [7.974, 10.349, 10.387], [6.549, 10.151, 9.604], [9.992, 1.498, 7.375], [1.04, 8.363, 11.719], [1.41, 1.772, 5.478], [0.409, 2.644, 10.568], [2.364, 9.515, 6.003], [7.235, 5.285, 6.131], [3.922, 0.11, 13.905], [1.829, 1.102, 12.9], [0.287, 7.802, 9.377], [7.197, 2.384, 12.346], [6.901, 5.451, 11.467], [4.112, 3.984, 8.194], [5.928, 7.349, 8.141], [10.37, 1.303, 5.794], [5.497, 6.287, 11.635], [10.147, 2.076, 11.868], [1.483, 3.366, 7.486], [9.824, 6.583, 11.588], [4.754, 8.534, 10.103], [6.917, 3.792, 11.491], [1.601, 3.534, 11.137], [8.346, 4.826, 5.015], [4.883, 5.634, 15.988], [3.572, 5.355, 22.108], [10.571, 0.104, 22.105], [1.827, 5.33, 16.526], [7.071, 7.883, 21.918], [7.262, 6.747, 17.95], [0.324, 2.792, 14.41], [3.781, 8.011, 19.875], [1.911, 6.911, 20.188], [0.546, 9.409, 18.748], [3.442, 1.545, 18.152], [10.572, 3.881, 23.494], [8.711, 9.015, 19.798], [8.82, 2.588, 23.865], [5.41, 9.317, 20.178], [1.821, 1.218, 22.387], [1.61, 3.963, 19.523], [5.321, 7.84, 23.873], [3.572, 3.88, 23.49], [8.74, 6.541, 20.224], [5.323, 1.217, 22.388], [8.849, 1.4, 20.218], [3.661, 7.063, 18.117], [9.15, 8.898, 16.262], [3.57, 2.629, 21.904], [10.631, 2.538, 19.757], [5.246, 1.792, 20.19], [1.825, 5.028, 23.924], [3.571, 0.102, 22.102], [8.822, 6.473, 22.405], [1.821, 2.587, 23.858], [1.673, 9.156, 16.312], [2.325, 5.598, 18.4], [8.822, 10.284, 23.921], [10.572, 5.357, 22.112], [7.001, 7.938, 19.702], [10.571, 9.137, 23.5], [1.865, 0.124, 17.78], [5.35, 6.728, 20.298], [5.322, 2.586, 23.86], [10.564, 2.633, 21.906], [8.667, 5.376, 18.408], [5.322, 5.027, 23.923], [10.42, 7.893, 19.803], [10.563, 7.884, 21.919], [8.819, 7.841, 23.88], [7.726, 0.827, 15.596], [7.07, 2.631, 21.905], [3.851, 4.191, 18.29], [8.821, 1.221, 22.39], [7.242, 2.65, 19.76], [5.324, 6.469, 22.401], [7.073, 3.88, 23.493], [0.286, 1.519, 18.039], [6.862, 1.416, 18.266], [9.059, 3.82, 19.623], [1.985, 10.088, 14.573], [3.572, 9.136, 23.497], [7.074, 5.356, 22.11], [1.823, 10.283, 23.918], [9.047, 3.87, 14.98], [5.32, 10.283, 23.919], [1.819, 7.841, 23.872], [8.823, 5.029, 23.925], [5.705, 4.112, 16.782], [3.371, 2.737, 19.701], [7.072, 9.135, 23.499], [1.838, 1.453, 20.29], [1.822, 6.47, 22.402], [7.072, 0.103, 22.105], [3.569, 7.881, 21.916], [6.842, 4.178, 18.518], [7.231, 4.172, 15.584], [2.593, 3.294, 15.698], [5.786, 1.833, 13.018], [5.6, 7.75, 16.395], [8.493, 9.678, 14.639], [9.56, 4.646, 16.749], [10.355, 0.178, 13.983], [0.303, 7.105, 15.934], [6.621, 9.196, 18.068], [10.553, 6.541, 18.29], [3.851, 1.44, 12.43], [5.736, 0.697, 15.173], [3.531, 7.852, 12.14], [3.197, 3.387, 13.25], [8.787, 10.498, 18.015], [5.179, 0.153, 18.623], [4.877, 2.524, 15.825], [9.17, 7.912, 13.768], [1.824, 7.929, 14.095], [4.818, 10.193, 16.573], [8.878, 9.05, 10.992], [3.288, 9.666, 18.877]]}, "run_times": ["melt and quench of 2 cells with the learned potential PET-MAD, 64 runs (166 atoms): 2,901 to 5,282 s each on 4 vCPUs (AMD EPYC, Intel Xeon).", "r²SCAN relaxation, 128 runs (166 atoms): 140 to 1,942 s each on 16 vCPUs (AMD EPYC, Intel Xeon).", "HSE06 single point, 4 runs (166 atoms): 425 to 568 s each on 16 vCPUs (AMD EPYC)."]}